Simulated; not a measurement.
{"film": "amorphous In–Ga–Zn oxide (In:Ga:Zn = 1:1:2)", "defect": "one H in an oxygen vacancy", "method": "Plane-wave PAW DFT in VASP 6.6.1, with the potentials In_d, Ga_d_GW, Zn, O and H, at 450 eV, in a periodic amorphous cell of about 72 metal atoms, made self-consistent at the one k-point (¼, ¼, ¼). Each run begins with a rough one in PBEsol, which in a charged cell gives a BRMIX warning, as it starts from neutral atoms. Every run is a single point at a structure that r²SCAN relaxed in our DFT code, in a cell that a learned potential had quenched. A defect's structure is a minimum from a search about one site. It needn't be the lowest there, nor its charge the stable one. The cell has one defect for about 100 O, and a uniform background cancels any charge. Its O are matched to the perfect film's by the least movement, which also names any vacant site, and a distance from the defect is from the nearest of that site and its H. r²SCAN and LAK are meta-GGAs, and HSE06 is a screened hybrid. A quadrupole coupling, as NMR sees it, is C_Q = eQV_zz/h, where V_zz is the largest principal value in size of the electric field gradient at the nucleus, with the atoms at rest and no spin. η is that tensor's asymmetry, from 0 to 1, and near 1 the sign of C_Q means little. Q is 2.85783 for ²H, −25.58 for ¹⁷O, 772 for ¹¹⁵In, 107 for ⁷¹Ga and 122 for ⁶⁷Zn, in mb (Pyykkö, Mol. Phys. 116, 1328, 2018), the last good to 8%. The cores are frozen, so their polarisation is left out. The atoms described are any H, any hydroxyl's O, the nearest metal to any H on metal and, where electrons are trapped, the nearby metal or pair of metals whose spheres gain most s electrons in r²SCAN. Beside an H, those must also match the metals that hold the electrons in our DFT code. If that leaves no O or no metal, the most changed one is added, which is that within 4 Å whose 1s level the defect moves most, up or down. In, Ga and Zn count as bonded to O within 2.65, 2.35 and 2.5 Å, and to H within 2.45, 2.2 and 2.25, and H to O within 1.3.", "film's_making": "The film is modelled by 8 cubic, periodic and stoichiometric cells of 162 atoms, with no surface and no hydrogen of their own. A learned potential cooled each from a melt, at 30 K/ps from 1,900 to 700 K, at no pressure. Most compositions were cooled more slowly, but those like this one then tend to crystallise. r²SCAN relaxed the cells to zero pressure, though a cube keeps a shear stress of about 1 GPa, and aged them: it put a vacancy (neutral, and +2) or a proton at each O, or a hydride beside each metal atom, relaxed, undid that and relaxed again, and kept any form that was over 0.04 eV lower with no O–O or metal–metal bond. A wider search can still find lower ones. A sputtered or ALD film isn't made so, and its structure may differ.", "known_errors": "Against PySCF's r²SCAN with all electrons in 11 small molecules, the gradients at In, Ga and Zn were on average 10 to 12% too small with the usual potentials, and 2 to 4% with semicore ones, which free the next s and p shells. With either they were about 4% too small at O, and 3% too large at H. In four cells of amorphous InGaZnO₄, semicore potentials raised In's by 10%, Ga's by 9% and Zn's by 4%. No value here is corrected for that. In five defects' cells with the usual potentials, a cutoff of 600 eV or four k-points moved an element's in r²SCAN by under 1% on average. No larger cell was tried, and no second code has repeated a film.", "lab_check": "Against seven measured couplings of Zn, Ga and O in crystalline oxides and hydroxides, r²SCAN's median miss was 20%, which misses our bar of 15%, LAK's 20% and HSE06's 18%. r²SCAN's were 20 to 26% too small at three Ga, 43% at the one Zn, and up to 17% too large at three O. With semicore potentials, which we tried afterwards, its median miss was 18%. We found none at In or H, or in a film.", "series": "Quadrupole couplings: single H atoms in oxygen vacancies in amorphous In–Ga–Zn oxide (In:Ga:Zn = 1:1:2)", "cell": {"name": "cell 7, site 108", "atoms_with_no_defect": "In18 Ga18 Zn36 O90", "side_Å": 12.91, "film's_density_g/cm³": 5.67}, "charge": "+1", "hydrogen_is": "H on metal", "metals_about_the_vacant_site_in_the_perfect_film": "GaZn2", "atoms_within_4_Å_of_the_defect_or_described_below,_by_their_numbers_in_this_cell,_xyz_in_Å": "the vacant site: -0.26 -0.01 0.35; H 161: 0.00 0.00 0.00; Ga 35: -0.20 -1.13 -1.19; Zn 52: -0.14 1.86 -0.08; Zn 58: -1.35 0.95 2.40; O 90: -0.98 -0.25 -2.63; O 120: -1.70 2.10 -1.10; O 85: -0.67 2.55 1.70; O 84: 1.39 -1.86 -1.82; O 153: -1.30 -2.53 -0.82; O 86: 1.51 2.70 -0.45; O 143: 3.11 -0.49 0.32; O 101: 1.32 -1.50 2.70; Ga 18: -2.45 0.71 -2.00; Zn 67: -2.61 -2.41 0.79; O 160: -1.25 -0.47 3.57; O 106: -3.45 -0.35 -0.83; Zn 48: 2.42 -2.10 1.22; Ga 21: -0.29 -2.07 3.20; In 5: 3.25 1.50 -0.62; O 72: -3.17 1.50 1.91; O 140: -1.33 -3.06 2.06; O 121: 2.64 1.13 -2.63; Zn 51: 2.06 0.01 3.53", "about_this_form": ["The perfect film here is a lower form of the cell, to which the search for this defect led."], "nuclei": [{"nucleus": "²H of atom 161", "is": "an H on metal", "neighbours_(and_how_many_O_each_metal_has)": "Ga at 1.65 Å (3 O), Zn at 1.87 Å (3 O); nearest O at 2.81 and 2.92 Å", "C_Q_MHz": {"r²SCAN": 0.064, "LAK": 0.067, "HSE06": 0.066}, "η": {"r²SCAN": 0.23, "LAK": 0.22, "HSE06": 0.23}}, {"nucleus": "¹⁷O of atom 85", "is": "the most changed O within 4 Å", "neighbours_(and_how_many_O_each_metal_has)": "Zn at 1.88 Å (3 O), Zn at 1.88 Å (3 O), Zn at 1.99 Å (3 O), In at 2.28 Å (5 O)", "from_the_defect_Å": 2.93, "in_the_perfect_film": "Zn at 1.85 Å (3 O), Zn at 2.02 Å (4 O), Zn at 2.02 Å (4 O), In at 2.14 Å (5 O)", "moved_from_there_Å": 0.03, "in_the_perfect_film_in_r²SCAN": {"C_Q_MHz": 2.02, "η": 0.55}, "C_Q_MHz": {"r²SCAN": -1.92, "LAK": -1.88, "HSE06": -1.94}, "η": {"r²SCAN": 0.52, "LAK": 0.47, "HSE06": 0.56}}, {"nucleus": "⁷¹Ga of atom 35", "is": "the nearest metal to an H on metal", "neighbours": "O at 1.82, 1.85 and 1.86 Å; H at 1.65 Å; nearest metal Ga at 3.01 Å", "from_the_defect_Å": 1.65, "in_the_perfect_film": "O at 1.82, 1.83, 1.87 and 1.89 Å; nearest metal Ga at 3.00 Å", "moved_from_there_Å": 0.14, "in_the_perfect_film_in_r²SCAN": {"C_Q_MHz": -12.3, "η": 0.85}, "C_Q_MHz": {"r²SCAN": -8.9, "LAK": -9.0, "HSE06": -9.5}, "η": {"r²SCAN": 0.28, "LAK": 0.23, "HSE06": 0.26}}], "other_atoms_within_4_Å": {"columns": "the atom (and its neighbours), its distance from the defect in Å, C_Q in MHz in the perfect film in r²SCAN, the same here in r²SCAN, LAK and HSE06, and η here in r²SCAN", "rows": ["Zn 52 (3 O and 1 H, was 4 O) 1.87 -18.7 27.5 27.6 27.8 0.95", "Zn 58 (3 O, was 4 O) 2.51 22.1 51.3 51.8 52.4 0.59", "O 90 (Ga2Zn) 2.81 4.95 5.22 4.85 5.40 0.20", "O 120 (GaZn2) 2.92 3.60 4.05 3.69 4.21 0.42", "O 84 (InGa2) 2.95 6.01 5.93 5.59 6.16 0.20", "O 153 (InGaZn) 2.96 4.04 4.28 4.06 4.46 0.37", "O 86 (InGaZn) 3.13 5.49 5.47 5.01 5.71 0.61", "O 143 (In2Zn) 3.17 5.28 5.30 4.85 5.64 0.62", "O 101 (GaZn2) 3.20 4.52 4.69 4.27 4.88 0.71", "Ga 18 (4 O) 3.24 -8.3 -4.8 -4.7 -5.0 0.69", "Zn 67 (4 O) 3.38 34.3 33.4 34.1 33.6 0.49", "O 160 (Ga2Zn) 3.40 4.35 4.91 4.59 5.01 0.12", "O 106 (InGaZn) 3.42 5.16 4.81 4.50 5.03 0.94", "Zn 48 (4 O) 3.42 15.2 -11.1 -11.4 -11.5 1.00", "Ga 21 (4 O) 3.52 -17.6 -20.7 -20.7 -21.7 0.46", "In 5 (6 O) 3.63 -139 -123 -121 -131 0.76", "O 72 (In2Zn2) 3.63 3.45 3.42 3.16 3.61 0.64", "O 140 (GaZn2) 3.65 -3.27 -3.28 -3.09 -3.45 0.81", "O 121 (In2Ga) 3.90 5.19 5.12 4.68 5.39 0.58", "Zn 51 (4 O) 3.94 -32.5 -26.5 -26.8 -27.8 0.50"]}, "run_times": ["r²SCAN ground state, with core levels and field gradients, in VASP, 2 runs (162 atoms): 663 to 785 s each on 16 vCPUs (AMD EPYC).", "LAK ground state, with core levels and field gradients, in VASP (162 atoms): 675 s on 16 vCPUs (Intel Xeon).", "HSE06 ground state, with core levels and field gradients, in VASP (162 atoms): 2,379 s on 16 vCPUs (Intel Xeon)."]}